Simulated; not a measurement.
{"formula": "MnAu3In", "space_group": "P2_1/m", "property": "Bader charges", "method": {"name": "r²SCAN, with Bader's analysis of the density", "program": "our DFT code", "known_error": "In our tests on over 100 crystals, our DFT code's and VASP's mean charges of an element differed by 0.01 e in the median, and by about 0.3 e at most, in perchlorates, where our DFT code's match a calculation with all the electrons."}, "notes": ["Sites are numbered by element in the order of the structure's list, and are given only where an element's atoms differ by 0.05 e or more.", "A Bader charge is not an oxidation state: in a salt it's usually smaller, and in an alloy it also counts how the atoms share the space.", "Our own script averages the atoms' charges, and gives any maximum of the density on a bond between two like atoms of a non-metal or metalloid to those atoms.", "Electrons between the atoms, as in an electride, count as an atom's unless the density has a maximum there.", "The values leave out spin–orbit coupling.", "The remaining notes are on the crystal's structure and ground state.", "r²SCAN can give a metal moments that are too large, or that the real one lacks, and can choose the wrong order."], "values": {"mean_charges_e": {"Mn": 0.99, "Au": -0.6, "In": 0.8}, "charges_of_unlike_sites_e": {"Au1": -0.5, "Au2": -0.77, "Au3": -0.52}, "mean_basin_volumes_Å3": {"Mn": 11.8, "Au": 20.6, "In": 15.8}}, "structure": {"cell": {"a": 4.973, "b": 4.922, "c": 7.726, "beta": 108.88}, "sites": [["Mn", "2e", 0.1223, 0.25, 0.2876], ["Au", "2e", 0.5273, 0.25, 0.109], ["Au", "2e", 0.7186, 0.25, 0.5026], ["Au", "2e", 0.9195, 0.25, 0.8994], ["In", "2e", 0.3158, 0.25, 0.7023]], "relaxed_in": "r²SCAN", "starting_structure": "a calculated one from the Alexandria database"}, "ground_state": {"method": "r²SCAN", "program": "our DFT code", "energy_above_hull_meV_per_atom": 47, "magnetic_order": "antiferromagnetic"}, "notes_on_the_results": {"notes": ["The remaining notes are on the crystal's structure and ground state.", "Against the structure on which the magnetic orders were first compared, the lowest one's relaxation shifts atoms by up to 0.04 Å."]}, "run_times": {"this_property": ["Our DFT code, r²SCAN single point with Bader charges (20 atoms, 240 k-points, spin-polarised): 57 s on 16 vCPUs (AMD EPYC)."]}}